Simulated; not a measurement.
{"material": "amorphous Ti₀.₉Si₀.₁O₂ on Si₃Ge", "family": "amorphous insulators on silicon, germanium and other cubic channels", "design": {"channel": "Si3Ge", "host": "Ti", "guest": "Si", "share": 0.1, "nitrogen": 0}, "what": "one periodic stack of amorphous Ti₀.₉Si₀.₁O₂ and Si₃Ge(001), with two interfaces", "formula": "Ti36Ge24O96Si68", "method": "A stack is periodic, with two abrupt interfaces on Si₃Ge(001), and has no native oxide, interlayer, hydrogen or fixed charge. The insulator has just enough extra anions to take the electrons of the faces' cut bonds. The channel is an unstrained, ordered cell of eight atoms, and not a random alloy. The insulator was melted and quenched between the faces by the learned potential PET-MAD, with every mass set to 25 u, under restraints that keep the channel whole, its back bonds free of anions, the anions apart and the film unpolarised. Then r²SCAN relaxed it for up to about eight steps at one k-point, with the channel's inner planes held, and lined up the two sides by the potentials at their atoms. The insulator's edges are medians over 6 cells of the glass alone, which PET-MAD quenched and r²SCAN relaxed. They are from PBE0 with 1/ε∞ of exact exchange, in one snapshot of PET-MAD's zero-point and 300 K vibrations. The channel's edges are HSE06's at r²SCAN's lattice, with the valence edge raised as spin–orbit coupling raises r²SCAN's. The code is our DFT code, but for the channel's lattice and spin–orbit shift and the glass's ε∞, which are VASP's.", "check_against_measurements": {"summary": "This method failed its check, against internal photoemission from one group on 12 channels and photoemission from seven groups on silicon. Between channels, a change in the insulator's conduction edge over the channel's valence edge was 0.68 eV off (root mean square), where 0.5 was allowed and predicting no change gives 0.70. A change of insulator was 0.69 eV off for electrons, against 0.64, and 0.87 for holes, against 0.92. Without silica, both were about twice as far off as predicting no change. Against internal photoemission, the conduction edges of insulators other than silica lay 0.5 eV too low on silicon, on average, and 0.5 eV too high on germanium. Barriers for holes were 0.7 eV too high on average, and Al₂O₃'s and HfO₂'s on silicon 0.9 to 2.3 eV too high. Nine of the alloy channels weren't compared, SiGe among them. The channel's gap, which the barrier for electrons subtracts, is unchecked, as are the density, the permittivity and the bonds.", "properties": {}}, "caveats": ["The potential feels no long-range field, and it sets where the ions near the interface end up, and so the interface's dipole. Melting eight pairs again in r²SCAN moved their mean barriers by up to 0.7 eV, and the standard errors leave that out.", "A stack has a gap if r²SCAN gives it over 0.3 eV at its one k-point. The others are averaged in, and the mean is unsound if they are the majority.", "By our own rule, a cell is partly crystallised if its cations' strongest Bragg peak is over half a perfect crystal's. Glassy ones have 0.15 to 0.4 of it, and some lie between.", "The hybrid's gaps of these glasses can miss those of real films by about 2 eV either way. Silica's is 9.9 eV against a measured 8.9 (Afanas'ev and Stesmans, 2000)."], "against_photoemission": "This very pair wasn't compared. In the check's TiO₂ on Si, the barrier for holes is 1.13 eV above one group's measured value. This design may miss by another amount.", "this_stack": {"electron_barrier_ev": 0.594, "hole_barrier_ev": 3.491, "r2scan_gap_at_one_k_point_ev": 0.407}, "mean_of_all_stacks": {"electron_barrier_ev": 0.459, "hole_barrier_ev": 3.626, "percent_with_a_gap": 50.0}, "partly_crystallised": false, "strongest_bragg_peak_of_the_cations": 0.194, "mean_atom_of_the_channel_faces": {"bonds_to_insulator_anions": 2.0, "bonds_to_insulator_cations": 0.0, "bonds_along_the_face": 0.0, "share_with_under_four_bonds": 0.0}, "largest_force_left_ev_angstrom": 0.071, "quench_ps": 14.4, "structure_from_learned_potential": {"lattice_angstrom": [[10.99, 0.0, 0.0], [0.0, 10.99, 0.0], [0.0, 0.0, 31.401]], "sites_fractional": [["Si", 0.9841, 0.9722, 0.4329], ["Si", 0.2677, 0.287, 0.4423], ["Si", 0.9746, 0.4838, 0.4375], ["Si", 0.2639, 0.7601, 0.4422], ["Si", 0.4682, 0.9687, 0.4453], ["Si", 0.7871, 0.2631, 0.443], ["Si", 0.4877, 0.4752, 0.4371], ["Si", 0.7784, 0.7688, 0.4359], ["Ge", 0.1231, 0.3776, 0.3954], ["Si", 0.3729, 0.126, 0.402], ["Ge", 0.1262, 0.8594, 0.3935], ["Si", 0.3803, 0.6256, 0.3972], ["Ge", 0.6297, 0.3588, 0.3978], ["Si", 0.8831, 0.1267, 0.3946], ["Ge", 0.6177, 0.8719, 0.3986], ["Si", 0.8758, 0.6247, 0.3923], ["Si", 0.0027, 0.2502, 0.3501], ["Ge", 0.2506, 0.0018, 0.3528], ["Si", 0.9989, 0.7449, 0.3484], ["Ge", 0.2516, 0.505, 0.3512], ["Si", 0.4976, 0.2424, 0.3528], ["Ge", 0.747, 0.0018, 0.3523], ["Si", 0.4996, 0.7486, 0.3512], ["Ge", 0.7456, 0.4962, 0.351], ["Si", 0.1236, 0.1264, 0.3062], ["Si", 0.3764, 0.3736, 0.3062], ["Si", 0.1236, 0.6264, 0.3062], ["Si", 0.3764, 0.8736, 0.3062], ["Si", 0.6236, 0.1264, 0.3062], ["Si", 0.8764, 0.3736, 0.3062], ["Si", 0.6236, 0.6264, 0.3062], ["Si", 0.8764, 0.8736, 0.3062], ["Si", 0.9986, 0.0014, 0.2635], ["Si", 0.2514, 0.2486, 0.2635], ["Si", 0.9986, 0.5014, 0.2635], ["Si", 0.2514, 0.7486, 0.2635], ["Si", 0.4986, 0.0014, 0.2635], ["Si", 0.7514, 0.2486, 0.2635], ["Si", 0.4986, 0.5014, 0.2635], ["Si", 0.7514, 0.7486, 0.2635], ["Ge", 0.1236, 0.3736, 0.2197], ["Si", 0.3764, 0.1264, 0.2197], ["Ge", 0.1236, 0.8736, 0.2197], ["Si", 0.3764, 0.6264, 0.2197], ["Ge", 0.6236, 0.3736, 0.2197], ["Si", 0.8764, 0.1264, 0.2197], ["Ge", 0.6236, 0.8736, 0.2197], ["Si", 0.8764, 0.6264, 0.2197], ["Si", 0.9986, 0.2486, 0.175], ["Ge", 0.2514, 0.0014, 0.175], ["Si", 0.9986, 0.7486, 0.175], ["Ge", 0.2514, 0.5014, 0.175], ["Si", 0.4986, 0.2486, 0.175], ["Ge", 0.7514, 0.0014, 0.175], ["Si", 0.4986, 0.7486, 0.175], ["Ge", 0.7514, 0.5014, 0.175], ["Si", 0.1236, 0.1264, 0.1313], ["Si", 0.3764, 0.3736, 0.1313], ["Si", 0.1236, 0.6264, 0.1313], ["Si", 0.3764, 0.8736, 0.1313], ["Si", 0.6236, 0.1264, 0.1313], ["Si", 0.8764, 0.3736, 0.1313], ["Si", 0.6236, 0.6264, 0.1313], ["Si", 0.8764, 0.8736, 0.1313], ["Si", 0.9943, 0.0058, 0.087], ["Si", 0.2516, 0.2462, 0.088], ["Si", 0.998, 0.5016, 0.0879], ["Si", 0.2455, 0.7521, 0.0877], ["Si", 0.4963, 0.0032, 0.088], ["Si", 0.751, 0.2491, 0.0877], ["Si", 0.4905, 0.5086, 0.0907], ["Si", 0.7525, 0.7474, 0.0914], ["Ge", 0.1141, 0.364, 0.0458], ["Si", 0.3779, 0.1271, 0.042], ["Ge", 0.111, 0.8686, 0.0437], ["Si", 0.3689, 0.6287, 0.0447], ["Ge", 0.6128, 0.3769, 0.0509], ["Si", 0.8749, 0.1334, 0.0404], ["Ge", 0.6165, 0.8616, 0.0502], ["Si", 0.8787, 0.6355, 0.0464], ["Si", 0.0231, 0.2306, 0.9942], ["Ge", 0.229, 0.0083, 0.0012], ["Si", 0.9676, 0.7717, 0.9959], ["Ge", 0.2529, 0.4815, 0.0034], ["Si", 0.4759, 0.2863, 0.0034], ["Ge", 0.7548, 0.9744, 0.0074], ["Si", 0.5138, 0.7284, 0.0024], ["Ge", 0.7239, 0.5255, 0.0108], ["O", 0.2538, 0.2072, 0.7778], ["O", 0.0497, 0.0035, 0.4782], ["O", 0.0262, 0.7298, 0.8563], ["O", 0.644, 0.0077, 0.9682], ["Ti", 0.2013, 0.2418, 0.7216], ["Ti", 0.8604, 0.777, 0.8547], ["Ti", 0.5868, 0.6674, 0.7812], ["Ti", 0.9852, 0.9283, 0.526], ["O", 0.9202, 0.7803, 0.7178], ["O", 0.3859, 0.0207, 0.6986], ["O", 0.6553, 0.79, 0.5623], ["Ti", 0.0955, 0.7199, 0.8014], ["O", 0.6914, 0.4153, 0.627], ["O", 0.255, 0.137, 0.5592], ["O", 0.2125, 0.2674, 0.9044], ["O", 0.8114, 0.342, 0.5577], ["Ti", 0.0173, 0.9168, 0.7212], ["Ti", 0.3124, 0.5282, 0.8391], ["O", 0.0962, 0.9343, 0.5692], ["O", 0.2079, 0.0576, 0.8525], ["O", 0.5253, 0.1844, 0.7474], ["O", 0.5665, 0.8222, 0.793], ["O", 0.8093, 0.1289, 0.8214], ["O", 0.6634, 0.5382, 0.5573], ["O", 0.6808, 0.6902, 0.7275], ["Ti", 0.8425, 0.6639, 0.7461], ["O", 0.1772, 0.5161, 0.9552], ["O", 0.3708, 0.3782, 0.9878], ["O", 0.3553, 0.8749, 0.548], ["O", 0.9743, 0.5015, 0.902], ["Si", 0.7304, 0.052, 0.8543], ["O", 0.3793, 0.3816, 0.4512], ["O", 0.2131, 0.5528, 0.7223], ["O", 0.0315, 0.1298, 0.7948], ["O", 0.126, 0.8848, 0.6806], ["O", 0.9799, 0.2766, 0.8576], ["O", 0.9877, 0.7631, 0.517], ["O", 0.2013, 0.2783, 0.4884], ["O", 0.8037, 0.9282, 0.8669], ["O", 0.204, 0.7023, 0.4857], ["O", 0.8682, 0.5111, 0.712], ["O", 0.1171, 0.3441, 0.5915], ["Ti", 0.2323, 0.0148, 0.6775], ["O", 0.522, 0.0075, 0.592], ["O", 0.3122, 0.9659, 0.6275], ["O", 0.9006, 0.0198, 0.7015], ["O", 0.9631, 0.1415, 0.6306], ["Ti", 0.4714, 0.9309, 0.82], ["O", 0.9968, 0.2943, 0.9493], ["O", 0.7248, 0.5467, 0.7882], ["O", 0.6392, 0.0362, 0.677], ["O", 0.5006, 0.7457, 0.5062], ["O", 0.7631, 0.1952, 0.4882], ["Ti", 0.7884, 0.3901, 0.6709], ["O", 0.5144, 0.6012, 0.8307], ["O", 0.5749, 0.306, 0.5639], ["O", 0.8691, 0.3212, 0.7836], ["Ti", 0.8324, 0.1757, 0.5416], ["O", 0.4167, 0.8687, 0.8698], ["O", 0.0191, 0.6096, 0.7637], ["O", 0.8891, 0.6409, 0.5989], ["O", 0.5117, 0.2119, 0.6488], ["O", 0.736, 0.1397, 0.5968], ["Ti", 0.0538, 0.2684, 0.6399], ["O", 0.345, 0.3306, 0.7193], ["O", 0.9353, 0.3976, 0.6392], ["O", 0.1198, 0.1221, 0.9885], ["Ti", 0.5178, 0.8831, 0.5378], ["Ti", 0.7235, 0.3921, 0.7709], ["Si", 0.9267, 0.2137, 0.8137], ["O", 0.0262, 0.5449, 0.4809], ["Si", 0.686, 0.4029, 0.5743], ["O", 0.8351, 0.7478, 0.7995], ["O", 0.8713, 0.8811, 0.4473], ["O", 0.2527, 0.9442, 0.9504], ["Ti", 0.0519, 0.5208, 0.7084], ["O", 0.8465, 0.0001, 0.5403], ["O", 0.7466, 0.6994, 0.4799], ["Ti", 0.2531, 0.9759, 0.5733], ["O", 0.0737, 0.5838, 0.6555], ["O", 0.5269, 0.993, 0.4927], ["O", 0.3514, 0.8771, 0.4525], ["O", 0.0923, 0.8797, 0.7788], ["O", 0.6717, 0.6675, 0.6441], ["O", 0.9975, 0.1858, 0.5366], ["O", 0.2444, 0.6703, 0.8133], ["O", 0.4286, 0.0921, 0.915], ["Ti", 0.6034, 0.1992, 0.697], ["Ti", 0.7589, 0.7522, 0.6063], ["O", 0.696, 0.4314, 0.8815], ["O", 0.8058, 0.8981, 0.6301], ["Ti", 0.0692, 0.3483, 0.8978], ["Ti", 0.1831, 0.0435, 0.7944], ["Ti", 0.5844, 0.1192, 0.9322], ["O", 0.8642, 0.8718, 0.984], ["O", 0.615, 0.6295, 0.9885], ["Ti", 0.8183, 0.0518, 0.6527], ["O", 0.4477, 0.5419, 0.6743], ["Ti", 0.012, 0.5389, 0.6041], ["Ti", 0.3122, 0.1596, 0.8793], ["O", 0.3398, 0.9772, 0.7894], ["O", 0.4891, 0.8132, 0.6672], ["Ti", 0.8097, 0.5194, 0.9093], ["O", 0.4641, 0.633, 0.7449], ["O", 0.1047, 0.5876, 0.5573], ["O", 0.0773, 0.3465, 0.7052], ["O", 0.2505, 0.7068, 0.9069], ["Ti", 0.3641, 0.5036, 0.7237], ["O", 0.1976, 0.1827, 0.6634], ["O", 0.5864, 0.3503, 0.8027], ["O", 0.5949, 0.0309, 0.8361], ["Ti", 0.1138, 0.6158, 0.9149], ["Ti", 0.3445, 0.8365, 0.9201], ["Ti", 0.1463, 0.248, 0.5419], ["O", 0.7752, 0.2235, 0.6789], ["Ti", 0.4166, 0.2709, 0.7822], ["Ti", 0.5593, 0.4513, 0.8504], ["O", 0.1748, 0.4882, 0.8681], ["Ti", 0.5755, 0.1683, 0.5965], ["O", 0.7106, 0.1364, 0.8964], ["O", 0.5666, 0.2543, 0.9646], ["O", 0.8772, 0.3794, 0.4524], ["Ti", 0.6243, 0.6405, 0.5128], ["O", 0.7843, 0.6744, 0.8915], ["O", 0.4537, 0.7897, 0.9611], ["O", 0.0234, 0.7115, 0.9535], ["Si", 0.0822, 0.6518, 0.511], ["O", 0.6586, 0.3755, 0.7167], ["O", 0.5577, 0.5228, 0.4789], ["O", 0.4176, 0.4447, 0.8774], ["O", 0.1517, 0.0659, 0.7293], ["O", 0.7919, 0.4757, 0.9638], ["O", 0.3563, 0.4401, 0.7905], ["Ti", 0.5526, 0.6686, 0.6844], ["O", 0.4097, 0.2182, 0.8369], ["Ti", 0.4839, 0.97, 0.6548]]}, "structure_after_r2scan": {"lattice_angstrom": [[10.99, 0.0, 0.0], [0.0, 10.99, 0.0], [0.0, 0.0, 31.401]], "sites_fractional": [["Si", 0.9855, 0.9758, 0.4308], ["Si", 0.2742, 0.2881, 0.4388], ["Si", 0.9783, 0.4862, 0.435], ["Si", 0.2684, 0.7634, 0.4387], ["Si", 0.4739, 0.9702, 0.4411], ["Si", 0.7881, 0.2682, 0.4397], ["Si", 0.4882, 0.4811, 0.4341], ["Si", 0.7798, 0.773, 0.4339], ["Ge", 0.1252, 0.378, 0.3941], ["Si", 0.3771, 0.1282, 0.4005], ["Ge", 0.1271, 0.8625, 0.3922], ["Si", 0.3809, 0.6281, 0.395], ["Ge", 0.6304, 0.3631, 0.3964], ["Si", 0.8846, 0.13, 0.3935], ["Ge", 0.6205, 0.8725, 0.3961], ["Si", 0.878, 0.6278, 0.3918], ["Si", 0.0039, 0.2516, 0.3489], ["Ge", 0.2533, 0.004, 0.3517], ["Si", 0.0002, 0.7463, 0.3476], ["Ge", 0.2527, 0.5058, 0.3498], ["Si", 0.4995, 0.2447, 0.3515], ["Ge", 0.7498, 0.0036, 0.3511], ["Si", 0.5007, 0.7496, 0.3496], ["Ge", 0.7486, 0.4989, 0.3502], ["Si", 0.1236, 0.1264, 0.3062], ["Si", 0.3764, 0.3736, 0.3062], ["Si", 0.1236, 0.6264, 0.3062], ["Si", 0.3764, 0.8736, 0.3062], ["Si", 0.6236, 0.1264, 0.3062], ["Si", 0.8764, 0.3736, 0.3062], ["Si", 0.6236, 0.6264, 0.3062], ["Si", 0.8764, 0.8736, 0.3062], ["Si", 0.9986, 0.0014, 0.2635], ["Si", 0.2514, 0.2486, 0.2635], ["Si", 0.9986, 0.5014, 0.2635], ["Si", 0.2514, 0.7486, 0.2635], ["Si", 0.4986, 0.0014, 0.2635], ["Si", 0.7514, 0.2486, 0.2635], ["Si", 0.4986, 0.5014, 0.2635], ["Si", 0.7514, 0.7486, 0.2635], ["Ge", 0.1236, 0.3736, 0.2197], ["Si", 0.3764, 0.1264, 0.2197], ["Ge", 0.1236, 0.8736, 0.2197], ["Si", 0.3764, 0.6264, 0.2197], ["Ge", 0.6236, 0.3736, 0.2197], ["Si", 0.8764, 0.1264, 0.2197], ["Ge", 0.6236, 0.8736, 0.2197], ["Si", 0.8764, 0.6264, 0.2197], ["Si", 0.9986, 0.2486, 0.175], ["Ge", 0.2514, 0.0014, 0.175], ["Si", 0.9986, 0.7486, 0.175], ["Ge", 0.2514, 0.5014, 0.175], ["Si", 0.4986, 0.2486, 0.175], ["Ge", 0.7514, 0.0014, 0.175], ["Si", 0.4986, 0.7486, 0.175], ["Ge", 0.7514, 0.5014, 0.175], ["Si", 0.1236, 0.1264, 0.1313], ["Si", 0.3764, 0.3736, 0.1313], ["Si", 0.1236, 0.6264, 0.1313], ["Si", 0.3764, 0.8736, 0.1313], ["Si", 0.6236, 0.1264, 0.1313], ["Si", 0.8764, 0.3736, 0.1313], ["Si", 0.6236, 0.6264, 0.1313], ["Si", 0.8764, 0.8736, 0.1313], ["Si", 0.9964, 0.0041, 0.0866], ["Si", 0.2512, 0.2456, 0.0877], ["Si", 0.9989, 0.5005, 0.0878], ["Si", 0.2471, 0.7512, 0.0875], ["Si", 0.4973, 0.002, 0.0876], ["Si", 0.7532, 0.2477, 0.0874], ["Si", 0.494, 0.5064, 0.0907], ["Si", 0.7499, 0.7499, 0.0907], ["Ge", 0.1149, 0.3632, 0.0443], ["Si", 0.3788, 0.1264, 0.0414], ["Ge", 0.1162, 0.8697, 0.0425], ["Si", 0.3736, 0.6288, 0.0447], ["Ge", 0.6181, 0.377, 0.0499], ["Si", 0.8766, 0.131, 0.0392], ["Ge", 0.616, 0.864, 0.0469], ["Si", 0.8783, 0.6353, 0.0469], ["Si", 0.0251, 0.2269, 0.9933], ["Ge", 0.2313, 0.0103, 0.9989], ["Si", 0.9701, 0.7704, 0.9976], ["Ge", 0.2643, 0.4761, 0.0056], ["Si", 0.4807, 0.2838, 0.0038], ["Ge", 0.7598, 0.9726, 0.0046], ["Si", 0.5146, 0.7258, 0.0001], ["Ge", 0.7255, 0.5283, 0.01], ["O", 0.2567, 0.2292, 0.7762], ["O", 0.0534, 0.0065, 0.4759], ["O", 0.0121, 0.7561, 0.8428], ["O", 0.6617, 0.0034, 0.9605], ["Ti", 0.2172, 0.2609, 0.7188], ["Ti", 0.8494, 0.7924, 0.8492], ["Ti", 0.6233, 0.6968, 0.7792], ["Ti", 0.9884, 0.9304, 0.5227], ["O", 0.9364, 0.804, 0.7236], ["O", 0.3969, 0.038, 0.6948], ["O", 0.6632, 0.8034, 0.5606], ["Ti", 0.1052, 0.7388, 0.7953], ["O", 0.7043, 0.4269, 0.6249], ["O", 0.2464, 0.1476, 0.5618], ["O", 0.2128, 0.2739, 0.9043], ["O", 0.8172, 0.3517, 0.5542], ["Ti", 0.0252, 0.943, 0.7207], ["Ti", 0.2985, 0.5401, 0.8398], ["O", 0.0986, 0.9364, 0.5661], ["O", 0.213, 0.0707, 0.8499], ["O", 0.5351, 0.2086, 0.7476], ["O", 0.5437, 0.8356, 0.7805], ["O", 0.7997, 0.1511, 0.8147], ["O", 0.662, 0.5432, 0.5554], ["O", 0.7022, 0.7091, 0.7211], ["Ti", 0.8559, 0.6679, 0.7408], ["O", 0.1903, 0.5132, 0.956], ["O", 0.3778, 0.3749, 0.9853], ["O", 0.3585, 0.9033, 0.542], ["O", 0.9781, 0.5042, 0.9018], ["Si", 0.7252, 0.0696, 0.8483], ["O", 0.3807, 0.3874, 0.4487], ["O", 0.231, 0.5814, 0.7206], ["O", 0.0278, 0.1268, 0.7908], ["O", 0.1266, 0.9088, 0.6779], ["O", 0.9811, 0.2771, 0.854], ["O", 0.9907, 0.7654, 0.5118], ["O", 0.2096, 0.2734, 0.4852], ["O", 0.8037, 0.9484, 0.8598], ["O", 0.2095, 0.7061, 0.4824], ["O", 0.8902, 0.5381, 0.7022], ["O", 0.1203, 0.3601, 0.5871], ["Ti", 0.2407, 0.0326, 0.6748], ["O", 0.5242, 0.0243, 0.5917], ["O", 0.3169, 0.9652, 0.6263], ["O", 0.9044, 0.0372, 0.6985], ["O", 0.9777, 0.1517, 0.6271], ["Ti", 0.4672, 0.9377, 0.8165], ["O", 0.9936, 0.2917, 0.948], ["O", 0.7595, 0.546, 0.7772], ["O", 0.6419, 0.0563, 0.6675], ["O", 0.4983, 0.752, 0.5081], ["O", 0.7612, 0.2027, 0.4854], ["Ti", 0.802, 0.4022, 0.6685], ["O", 0.5813, 0.632, 0.8305], ["O", 0.5848, 0.3067, 0.5653], ["O", 0.8872, 0.3292, 0.7772], ["Ti", 0.8362, 0.1835, 0.5376], ["O", 0.4136, 0.8722, 0.8664], ["O", 0.0294, 0.6203, 0.7606], ["O", 0.8972, 0.6476, 0.5953], ["O", 0.5247, 0.2492, 0.6507], ["O", 0.7512, 0.1468, 0.5942], ["Ti", 0.066, 0.2806, 0.636], ["O", 0.3592, 0.3498, 0.7187], ["O", 0.9456, 0.4049, 0.6357], ["O", 0.1235, 0.1222, 0.9826], ["Ti", 0.5239, 0.8941, 0.535], ["Ti", 0.732, 0.3917, 0.771], ["Si", 0.9295, 0.2199, 0.8092], ["O", 0.0337, 0.5447, 0.4784], ["Si", 0.6933, 0.4098, 0.5725], ["O", 0.7918, 0.7575, 0.7963], ["O", 0.8711, 0.8869, 0.4452], ["O", 0.2581, 0.9435, 0.9476], ["Ti", 0.0748, 0.5387, 0.7048], ["O", 0.8519, 0.0093, 0.536], ["O", 0.7445, 0.7077, 0.4786], ["Ti", 0.2527, 0.9849, 0.5724], ["O", 0.0929, 0.5912, 0.6504], ["O", 0.5387, 0.9928, 0.4881], ["O", 0.3579, 0.8787, 0.449], ["O", 0.1157, 0.8988, 0.7749], ["O", 0.6791, 0.6756, 0.6397], ["O", 0.0006, 0.199, 0.5312], ["O", 0.2489, 0.6835, 0.812], ["O", 0.4334, 0.096, 0.9128], ["Ti", 0.6141, 0.2163, 0.6965], ["Ti", 0.769, 0.7619, 0.6031], ["O", 0.7052, 0.4496, 0.8794], ["O", 0.8173, 0.9073, 0.6273], ["Ti", 0.0642, 0.3453, 0.8972], ["Ti", 0.1902, 0.0615, 0.7923], ["Ti", 0.5899, 0.1215, 0.9307], ["O", 0.8704, 0.8699, 0.9819], ["O", 0.6167, 0.6283, 0.9853], ["Ti", 0.8286, 0.0639, 0.6482], ["O", 0.4498, 0.5588, 0.6706], ["Ti", 0.0223, 0.5461, 0.6003], ["Ti", 0.3152, 0.1678, 0.8799], ["O", 0.3476, 0.0018, 0.7853], ["O", 0.4993, 0.8197, 0.6682], ["Ti", 0.8157, 0.5363, 0.9095], ["O", 0.5064, 0.6183, 0.7431], ["O", 0.1131, 0.5964, 0.5539], ["O", 0.0944, 0.3653, 0.7012], ["O", 0.2443, 0.7075, 0.9021], ["Ti", 0.3817, 0.521, 0.7218], ["O", 0.2122, 0.1995, 0.6598], ["O", 0.5893, 0.375, 0.8037], ["O", 0.5937, 0.0372, 0.8287], ["Ti", 0.1188, 0.6095, 0.9193], ["Ti", 0.3444, 0.8334, 0.9174], ["Ti", 0.1485, 0.259, 0.5384], ["O", 0.785, 0.235, 0.6752], ["Ti", 0.4231, 0.2921, 0.7841], ["Ti", 0.5678, 0.4811, 0.8503], ["O", 0.1686, 0.4846, 0.8669], ["Ti", 0.5907, 0.1775, 0.6014], ["O", 0.7, 0.1538, 0.8897], ["O", 0.5733, 0.2511, 0.9651], ["O", 0.8785, 0.3838, 0.4496], ["Ti", 0.6235, 0.6455, 0.5109], ["O", 0.796, 0.693, 0.8911], ["O", 0.4533, 0.782, 0.9574], ["O", 0.0279, 0.7066, 0.9553], ["Si", 0.0877, 0.6557, 0.5071], ["O", 0.6777, 0.3872, 0.7151], ["O", 0.5569, 0.5325, 0.4759], ["O", 0.4225, 0.5032, 0.8764], ["O", 0.1636, 0.0884, 0.7262], ["O", 0.7964, 0.4834, 0.9622], ["O", 0.3636, 0.4571, 0.792], ["Ti", 0.5669, 0.6742, 0.6823], ["O", 0.4084, 0.2418, 0.8389], ["Ti", 0.489, 0.9734, 0.6523]]}, "definitions": "The barrier for holes is the channel's valence edge less the insulator's, and that for electrons is the insulator's conduction edge less the channel's. By our own rule, the glass's valence edge passes over one filled level for every 20 anions, which in oxides usually puts it 0.2 to 0.7 eV under the highest, and with nitrogen can put it further. Its conduction edge passes over up to as many empty levels that are spread over fewer than ten atoms.", "run_times": ["r²SCAN and HSE06 on the channel's crystal in our DFT code (8 atoms): 120 s on 16 vCPUs (Intel Xeon).", "melt, quench and vibrations of the glass with PET-MAD, 6 runs (108 atoms): 3,238 to 3,544 s each on 4 vCPUs (AMD EPYC).", "r²SCAN relaxation of the glass in our DFT code, 6 runs (108 atoms): 211 to 749 s each on 16 vCPUs (AMD EPYC, Intel Xeon).", "levels of the glass in our DFT code, once with HSE06 and twice with dielectric-dependent PBE0, 6 runs (108 atoms): 334 to 877 s each on 16 vCPUs (AMD EPYC, Intel Xeon).", "melt and quench of the insulator on the channel with PET-MAD, 10 runs (224 atoms): 777 to 1,998 s each on 16 vCPUs (AMD EPYC, Intel Xeon).", "r²SCAN relaxation of the stack in our DFT code, 10 runs (224 atoms): 154 to 647 s each on 16 vCPUs (AMD EPYC, Intel Xeon)."]}